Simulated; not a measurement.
{"formula": "ScAlGe", "space_group": "Cmcm", "property": "optical response and colour of a metal", "method": {"name": "r²SCAN", "program": "dft", "known_error": "In our tests on 21 metals, its reflectance near 633 nm missed the measured one by 4 percentage points in the median, but by 19 to 28 in copper, TiN and AuAl₂, and in an earlier test by 38 in VN."}, "notes": ["The spectrum is that of independent particles, without local fields or spin–orbit coupling. The free electrons' damping isn't calculated, but taken as 0.1 eV. The transitions between bands are smeared by 0.1 eV, and their lifetimes, which would smooth peaks and dips, are left out.", "A reflectance is a flat surface's at normal incidence, and the colour is that of its mirror reflection in daylight. They and ε are means over polarisations. The film is free-standing and has that mean ε, and the sunlight is AM1.5G. The sphere is far smaller than the wavelength, and a value for a range is a mean over photon energy.", "The lowest plasmon is taken as the first energy at which ε₁ rises through zero with an ε₂ under 2, or under 5 if that zero is sharp. The strongest peak of energy loss can lie far higher. Over 8 eV ε₁ often grazes zero, so the plasmon can be many eV wide, and another zero could have counted. Its energy hasn't been tested against measurement."], "structure": {"cell": {"a": 3.92, "b": 9.923, "c": 5.513}, "sites": [["Sc", "4c", 0, 0.3127, 0.25], ["Al", "4a", 0, 0, 0], ["Ge", "4c", 0, 0.6154, 0.25]], "relaxed_in": "r²SCAN", "starting_structure": "a calculated one from the Materials Project"}, "values": {"unscreened_plasma_energy_of_free_electrons_eV": 4.07, "least_unscreened_plasma_energy_over_polarisations_eV": 3.43, "polarisation_of_plasmon_and_onset": "along a", "lowest_plasmon_eV": 16.22, "interband_onset_eV": null, "reflectance_percent": {"450 nm": 51, "550 nm": 53, "633 nm": 54, "650 nm": 55}, "permittivity_at_633_nm": {"ε1": 3.0, "ε2": 23}, "interband_ε2": {"0.5 eV": 20, "0.75 eV": 25, "1 eV": 31, "1.25 eV": 27, "1.5 eV": 26, "2 eV": 22, "3 eV": 18, "5 eV": 12}, "colour_CIELAB": {"L*": 78, "a*": 0, "b*": 2, "C*": 2}, "sunlight_absorbed_by_an_opaque_piece_percent": 45, "daylight_through_a_10_nm_film_percent": 20, "width_of_hyperbolic_range_eV": 0.0, "absorption_of_a_small_sphere_in_water_um2_per_um3": {"400 to 700 nm": 12, "700 to 1350 nm": 4.2}, "mean_interband_ε2_from_800_to_2500_nm": 26}, "ground_state": {"method": "r²SCAN", "program": "dft", "energy_above_hull_meV_per_atom": 0, "magnetic_order": "none"}, "notes_on_the_results": {"notes": ["The free electrons' plasma energy is 4.07 eV (4.7 along a, 3.4 along b and 4.0 along c). The plasmon is given for light polarised along a, where the crystal conducts best. That polarisation's ε₁ first rises through zero at 0.75 eV, but with an ε₂ of 33 that is too damped to count as a plasmon. The lowest zero that is sharp, or has little loss, is the plasmon at 16.22 eV.", "Up to 8 eV, the mean ε₂ of the transitions between bands has a local peak of 32 at 1.0 eV. For light polarised along a, the ε₂ of the transitions between bands is already over 1 at 0.3 eV, the lowest energy that is looked at, so no onset is given. A clear window, in which it stays under 1 just above the plasmon, is looked for only where the plasmon lies under 5 eV.", "At 633 nm, by axis, ε is −3.9 + 24i along a, 10 + 23i along b and 2.9 + 21i along c. Depending on the polarisation, it reflects 60% along a, 51% along b and 52% along c, a contrast of 9 points.", "The absorption of a small sphere of it in water has no strong, clear peak between 0.5 and 5 eV, but rises to 44 μm² per μm³ by 5 eV. The sphere's plasmon needs ε₁ near −3.5 and a small ε₂.", "From 2.86 eV to 3.87 eV, ε₁ is negative for one polarisation and positive for another, and that is the widest of several such stretches. But to count as hyperbolic it has to be larger in size than ε₂ in both, and no such range is 0.05 eV wide. Within that stretch it comes nearest at 3.18 eV, where ε is 1.8 + 15i along a, −0.58 + 18i along b and −1.9 + 16i along c."]}, "run_times": {"this_property": ["r²SCAN single point with independent-particle optics (6 atoms, 600 k-points, 43 empty bands): 9.7 min on 4 vCPUs (Intel Xeon)."]}}